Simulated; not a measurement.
{"formula": "Ba2YGaS5", "space_group": "Cmc2_1", "property": "large polarons", "method": {"name": "r²SCAN+rVV10, by Fröhlich's model and Feynman's solution of it, from the band masses, the Born charges and the vibrations at Γ, with the response to a field in r²SCAN", "program": "dft", "known_error": "In our tests on six simple semiconductors and halides, the electrons' coupling lay within 20% of the value that follows from measurements in five (listed by Devreese, arXiv:cond-mat/0004497) and was half of it in CuCl (whose measured phonon we took from memory), and holes, edges of d or f bands and compounds of Pb, Bi or Po weren't tested."}, "notes": ["Masses are in electron masses, at the polar phonons' energy from each band edge, and α is the Fröhlich coupling. The model leaves out short-range forces, which can trap a carrier whatever its α.", "The remaining notes are on the crystal's structure and ground state.", "The gap in r²SCAN+rVV10 is typically 20 to 30% too narrow, by our tests."], "caution": "The crystal's structure or ground state is in some doubt; see the notes after the results.", "structure": {"cell": {"a": 4.029, "b": 18.018, "c": 12.892}, "sites": [["Ba", "4a", 0, 0.1187, 0], ["Ba", "4a", 0, 0.1297, 0.3578], ["Y", "4a", 0, 0.2034, 0.6577], ["Ga", "4a", 0, 0.4435, 0.2584], ["S", "4a", 0, 0.0424, 0.6608], ["S", "4a", 0, 0.2967, 0.0191], ["S", "4a", 0, 0.3185, 0.3067], ["S", "4a", 0, 0.3482, 0.6766], ["S", "4a", 0, 0.4978, 0.9095]], "relaxed_in": "r²SCAN+rVV10", "starting_structure": "a calculated one from the Alexandria database"}, "values": {"electron_frohlich_coupling": 1.53, "electron_polaron_binding_meV": 48, "electron_polaron_mass_m_e": 0.5, "hole_frohlich_coupling": 2.49, "hole_polaron_binding_meV": 81, "hole_polaron_mass_m_e": 2.1, "mean_longitudinal_polar_phonon_meV": 31}, "ground_state": {"method": "r²SCAN+rVV10", "program": "dft", "energy_above_hull_meV_per_atom": 21, "magnetic_order": "none"}, "notes_on_the_results": {"notes": ["ε∞ is 5.12 and ε₀ is 11.8, and 1/ε∞ − 1/ε₀, as a mean over directions, is 0.111. The longitudinal polar modes that screen most lie between 13 and 42 meV. One mean stands for them only roughly.", "Electrons, at Γ: the conductivity mass is 0.36, and α uses ⟨√m⟩² = 0.40. Summed over the polar modes, α is 1.53, and with a mean phonon of 31 meV the length √(ħ/2mω) is 17.5 Å. The polaron is bound by 48.3 meV, and its mass is 0.50. With the band's anisotropy, the coupling adds to the polaron's mass, to first order, as α = 1.77 would in a round band. By direction and band, the masses run from about 0.18 to 1.0 or more, so one mass stands for them only roughly.", "Holes, at Γ: the conductivity mass is 1.2, and α uses ⟨√m⟩² = 1.1, over 2 bands. Summed over the polar modes, α is 2.49, and with a mean phonon of 31 meV the length √(ħ/2mω) is 10.5 Å. The polaron is bound by 81.0 meV, and its mass is 2.1. With the band's anisotropy, the coupling adds to the polaron's mass, to first order, as α = 2.91 would in a round band. The bands' mixing, which is left out, would make the polaron heavier. By direction and band, the masses run from about 0.35 to 2.6 or more, so one mass stands for them only roughly.", "Each band within 0.12 eV of an edge is calculated out to 0.4 Å⁻¹ from it, and interpolated smoothly between the calculated directions. The conductivity mass is from the carriers' mean squared speed in those bands, by Boltzmann's weights. Their kT is set to two fifths of the phonons' energy, so that a parabolic band's current would be carried at that energy.", "For the coupling and the range of masses, a band is taken as a parabola in each direction, which understates α and the polaron's mass where it flattens further out. Where it doesn't reach the phonons' energy, the parabola is fitted where it comes nearest to that, and is rough. In the coupling, a split-off band counts by its Boltzmann factor at 300 K, or is left out if it's over 0.04 eV away and flat in some direction. A polaron's mass is the conductivity mass times the factor that Feynman's whole solution gives for the ellipsoid that best fits its band.", "The remaining notes are on the crystal's structure and ground state.", "The crystal lies 21 meV per atom above another structure of this formula, one built by analogy with a form of Ba₂YGaSe₅, in space group P-1."]}, "run_times": {"this_property": ["r²SCAN+rVV10 finite-difference Γ-point phonons with their ground state (18 atoms, 40 k-points): 2.1 min on 16 vCPUs (AMD EPYC).", "r²SCAN DFPT permittivity and Born charges with their ground state (18 atoms, 40 k-points, further k-points of its own for the field's response): 50 s on 16 vCPUs (Intel Xeon).", "r²SCAN+rVV10 single point with band energies (18 atoms, 20 k-points, bands at 56 k-points): 26 s on 16 vCPUs (AMD EPYC).", "Together these used 54 vCPU-minutes."]}}